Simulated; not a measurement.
{"formula": "Sc2HfAuN", "space_group": "P4/mmm", "property": "Bader charges", "method": {"name": "r²SCAN, with Bader's analysis of the density", "program": "our DFT code", "known_error": "In our tests on over 100 crystals, our DFT code's and VASP's mean charges of an element differed by 0.01 e in the median, and by about 0.3 e at most, in perchlorates, where our DFT code's match a calculation with all the electrons."}, "notes": ["A Bader charge is not an oxidation state: in a salt it's usually smaller, and in an alloy it also counts how the atoms share the space.", "Our own script averages the atoms' charges, and gives any maximum of the density on a bond between two like atoms of a non-metal or metalloid to those atoms.", "Electrons between the atoms, as in an electride, count as an atom's unless the density has a maximum there.", "The values leave out spin–orbit coupling."], "structure": {"cell": {"a": 4.358, "c": 4.405}, "sites": [["Sc", "2e", 0, 0.5, 0.5], ["Hf", "1a", 0, 0, 0], ["Au", "1c", 0.5, 0.5, 0], ["N", "1b", 0, 0, 0.5]], "relaxed_in": "r²SCAN", "starting_structure": "a calculated one from the Alexandria database"}, "values": {"mean_charges_e": {"Sc": 1.59, "Hf": 1.63, "Au": -2.78, "N": -2.04}, "mean_basin_volumes_Å3": {"Sc": 10.7, "Hf": 14.8, "Au": 34.6, "N": 12.8}}, "ground_state": {"method": "r²SCAN", "program": "our DFT code", "energy_above_hull_meV_per_atom": 35, "magnetic_order": "none"}, "run_times": {"this_property": ["Our DFT code, r²SCAN single point with Bader charges (5 atoms, 1,008 k-points): 9 s on 4 vCPUs (AMD EPYC)."]}}